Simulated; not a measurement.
{"formula": "YNbN2", "space_group": "Pnma", "property": "band gap", "method": {"name": "HSE06, without phonons or spin–orbit coupling", "program": "dft", "known_error": "In our tests HSE06 closed several narrow gaps, of up to 0.3 eV, and an optical one of 0.75 eV. A zero can also be false where the real crystal has a lower symmetry."}, "notes": ["The calculation keeps the crystal's symmetry, so it could miss a gap that needs orbitals or charges to order, or atoms to pair."], "structure": {"cell": {"a": 5.66, "b": 3.249, "c": 10.955}, "sites": [["Y", "4c", 0.089, 0.25, 0.1374], ["Nb", "4c", 0.4153, 0.25, 0.8889], ["N", "4c", 0.1601, 0.25, 0.7567], ["N", "4c", 0.2455, 0.25, 0.4953]], "relaxed_in": "r²SCAN", "starting_structure": "a calculated one from the Alexandria database"}, "values": {"band_gap_eV": 0.0}, "ground_state": {"method": "r²SCAN", "program": "dft", "energy_above_hull_meV_per_atom": 40, "band_gap_eV": 0.0, "magnetic_order": "none"}, "notes_on_the_results": {"notes": ["The valence and conduction bands overlap, by at least 0.45 eV.", "The remaining notes are on the crystal's structure and ground state.", "Another structure of this formula, one from our own calculations in space group P6_3/mmc, lies 40 meV per atom below the crystal."]}, "run_times": {"this_property": ["HSE06 single point with band energies (16 atoms, 135 k-points, bands at 13 k-points): 25 s on 16 vCPUs (AMD EPYC).", "HSE06 single point (16 atoms, 135 k-points): 55 s on 16 vCPUs (AMD EPYC).", "Together these used 21 vCPU-minutes."]}}